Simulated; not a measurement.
{"formula": "Ba2Pt3In5", "space_group": "Ibam", "property": "relaxed structure and formation energy", "method": {"name": "r²SCAN", "program": "our DFT code", "known_error": "On alloys and other crystals with few anions or none in our tests, it missed measured formation enthalpies by 0.05 eV per atom and volumes by 1.5% on average. Its competing phases and elements may have used any of our builds. Put on one zero, their energies agreed within 0.13 meV per atom in nine of ten, but about one magnetic run in fifty ended in another state."}, "notes": ["A learned potential took the relaxation's first steps, and DFT finished it. No distortion of lower symmetry was looked for, except any that an order of spins or orbitals brings, so the crystal may be unstable against one.", "The values with spin–orbit coupling rest on a further run, with no atom moved. All the others leave it out. In our tests on six compounds, our DFT code and VASP differed by 0.01 eV per atom on average in the coupling's effect on the formation energy.", "The hull is built from a list of measured and predicted phases of these elements, in the same method. Most of those were relaxed by a learned potential and then loosely by DFT, which in a few left the potential's cell as it was.", "In our tests the cohesive energies of 22 transition metals missed by 0.4 eV per atom on average, and a compound carries its elements' errors in proportion.", "The states at the Fermi level are averaged over about 0.1 eV.", "A label such as Pt1 counts that element's sites, in the structure's order.", "The formation energy is relative to bcc Ba, fcc Pt and tetragonal In.", "Our list of phases has no other structure of this formula, so none was compared."], "structure": {"cell": {"a": 10.896, "b": 14.095, "c": 6.747}, "sites": [["Ba", "8j", 0.2349, 0.1209, 0], ["Pt", "4a", 0, 0, 0.25], ["Pt", "8j", 0.1322, 0.3841, 0], ["In", "4b", 0.5, 0, 0.25], ["In", "8g", 0, 0.2731, 0.25], ["In", "8j", 0.1213, 0.879, 0]], "relaxed_in": "r²SCAN", "before_relaxation": {"source": "a calculated one from the Alexandria database", "space_group": "Ibam", "cell": {"a": 10.977, "b": 14.199, "c": 6.815}, "sites": [["Ba", "8j", 0.2358, 0.1208, 0], ["Pt", "4a", 0, 0, 0.25], ["Pt", "8j", 0.1315, 0.3836, 0], ["In", "4b", 0.5, 0, 0.25], ["In", "8g", 0, 0.2717, 0.25], ["In", "8j", 0.1224, 0.8793, 0]]}}, "values": {"formation_energy_eV_per_atom": -0.727, "energy_above_hull_meV_per_atom": 44, "cohesive_energy_eV_per_atom": 4.04, "band_gap_eV": 0.0, "states_at_fermi_level_per_eV_per_atom": 0.52, "unenhanced_sommerfeld_coefficient_mJ_per_K2_per_mol_of_atoms": 1.22, "density_g_per_cm3": 9.19, "volume_Å3_per_atom": 25.9, "magnetic_order": "none", "formation_energy_with_spin_orbit_eV_per_atom": -0.704, "band_gap_with_spin_orbit_eV": 0.0, "states_at_fermi_level_with_spin_orbit_per_eV_per_atom": 0.54, "dimensions_of_bonding": 3, "is_polar": false, "nearest_neighbours_Å": {"Pt–In": 2.69, "Ba–Pt": 3.51}, "neighbours": {"Ba": "6 Pt at 3.51 to 3.88 Å and 11 In at 3.59 to 3.96 Å", "Pt1": "4 In at 2.74 Å, 2 Pt at 3.37 Å and 4 Ba at 3.51 Å", "Pt2": "5 In (1 at 2.69, 2 at 2.71 and 2 at 2.75 Å) and 4 Ba (1 at 3.64, 2 at 3.67 and 1 at 3.88 Å)", "In1": "4 Pt at 2.75 Å, 4 In (2 at 3.20 and 2 at 3.37 Å) and 4 Ba at 3.75 Å [distorted cuboctahedron]", "In2": "2 Pt at 2.71 Å (110° apart), 5 In (2 at 3.03, 1 at 3.20 and 2 at 3.37 Å) and 4 Ba (2 at 3.66 and 2 at 3.74 Å)", "In3": "3 Pt (1 at 2.69 and 2 at 2.74 Å), 2 In at 3.03 Å and 5 Ba at 3.59 to 3.96 Å"}, "lowest_mixture_of_other_formulas": [{"formula": "Ba4Pt9In13", "space_group": "P-6m2", "share_of_atoms": 0.52, "formation_energy_eV_per_atom": -0.765, "structure_is_by_analogy": true}, {"formula": "BaPtIn2", "space_group": "Cmcm", "share_of_atoms": 0.48, "formation_energy_eV_per_atom": -0.779, "structure_is_from": "the Materials Project"}], "energy_above_that_mixture_meV_per_atom": 44}, "notes_on_the_results": {"notes": ["The relaxed crystal is itself among the listed phases, one from Alexandria.", "No lower state came from starting with parallel or opposed spins."]}, "run_times": {"relaxation_and_ground_state": ["The learned potential PET-MAD, first guess at the structure, which DFT may not use (20 atoms): 15 s on 4 vCPUs (AMD EPYC).", "Our DFT code, r²SCAN single point, 2 runs (20 atoms): 29 s (72 k-points, light settings) and 36 s (24 k-points, spin-polarised) on 4 vCPUs (Intel Xeon).", "Our DFT code, r²SCAN single point, 11 runs: from 11 s (20 atoms, 72 k-points, spin-polarised, light settings) to 50 s (40 atoms, 48 k-points, spin-polarised, light settings) on 16 vCPUs (Intel Xeon), summing to 4.6 min.", "Our DFT code, r²SCAN relaxation, 2 runs (20 atoms): 39 s (192 k-points, 4 steps) and 54 s (96 k-points, 5 steps) on 16 vCPUs (Intel Xeon).", "Our DFT code, r²SCAN single point with band energies (20 atoms, 96 k-points, bands at 101 k-points): 35 s on 16 vCPUs (Intel Xeon).", "Our DFT code, r²SCAN single point with density of states (20 atoms, 45 k-points, 360-point k-mesh for the density of states): 29 s on 16 vCPUs (Intel Xeon).", "Our DFT code, r²SCAN+SOC single point with density of states (20 atoms, 45 k-points, 360-point k-mesh for the density of states): 1.9 min on 16 vCPUs (Intel Xeon).", "Together these used 2.5 vCPU-hours."]}}